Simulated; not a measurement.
{"formula": "InGa7O12", "space_group": "P-1", "property": "self-trapping of a carrier as a small polaron", "of": {"carrier": "electron"}, "method": {"name": "r²SCAN supercell at one k-point, searched from several distortions in PBEsol, with the carrier's self-interaction avoided by taking its energy from an orbital of the distorted, neutral cell and its forces from a run with a twentieth of it", "program": "VASP 6.6.1, with our DFT code for the permittivities", "known_error": "In 34 cases in oxides and halides, of which only three were free holes, it agreed with measurement on whether a carrier traps itself."}, "notes": ["Only a few of the crystal's bonds and sites were distorted, so a trap elsewhere isn't ruled out.", "The remaining notes are on the crystal's structure and ground state.", "The gap in r²SCAN is typically 20 to 30% too narrow, by our tests."], "structure": {"cell": {"a": 7.648, "b": 7.747, "c": 8.508, "alpha": 72.23, "beta": 75.52, "gamma": 67.08}, "sites": [["In", "2i", 0.0227, 0.2895, 0.2882], ["Ga", "2i", 0.0923, 0.0959, 0.7071], ["Ga", "2i", 0.1645, 0.6662, 0.0469], ["Ga", "2i", 0.2274, 0.4593, 0.4589], ["Ga", "2i", 0.2801, 0.0402, 0.0355], ["Ga", "2i", 0.3498, 0.8414, 0.4509], ["Ga", "2i", 0.4175, 0.4071, 0.7948], ["Ga", "2i", 0.4774, 0.2107, 0.2099], ["O", "2i", 0.0352, 0.3173, 0.536], ["O", "2i", 0.0561, 0.2724, 0.0384], ["O", "2i", 0.1259, 0.8711, 0.1334], ["O", "2i", 0.1369, 0.8988, 0.6093], ["O", "2i", 0.2163, 0.4606, 0.6877], ["O", "2i", 0.2259, 0.4456, 0.2201], ["O", "2i", 0.3023, 0.0197, 0.8104], ["O", "2i", 0.3021, 0.0537, 0.2687], ["O", "2i", 0.3708, 0.6182, 0.8786], ["O", "2i", 0.3724, 0.6361, 0.3702], ["O", "2i", 0.4452, 0.2248, 0.4411], ["O", "2i", 0.4649, 0.1912, 0.973]], "relaxed_in": "r²SCAN", "starting_structure": "an ordered model of a disordered alloy, made by putting other elements into a structure from the Materials Project or the Crystallography Open Database and relaxing it with the learned potential PET-OMat"}, "values": {"trapping_energy_eV": 0.0}, "ground_state": {"method": "r²SCAN", "program": "our DFT code", "energy_above_hull_meV_per_atom": 7, "magnetic_order": "none"}, "notes_on_the_results": {"notes": ["The supercell has 120 atoms, and its images lie 9.9 Å apart. In that cell, at one mean-value k-point, away from Γ, VASP relaxed four starting distortions with PBEsol, in which none bound the electron, and then the likeliest of them with r²SCAN. In r²SCAN, at that k-point, the undistorted cell's lowest empty orbital is 47% on O, 43% on Ga and 10% on In, counting only what lies within spheres about the atoms, which would miss much of it if it is s-like.", "No self-trapped electron was found. From the likeliest starting structure it spread too far to count as localised in both functionals, even when the forces that it exerts on the atoms were artificially increased. So the trapping energy is given as 0. A large polaron, wider than the cell, isn't ruled out.", "A starting distortion around a single atom was calculated for Ga, and for no other element. A lower state may have been missed, since the starting structures covered three of the seven sites of Ga."]}, "run_times": {"this_property": ["Our DFT code, r²SCAN single point (40 atoms, 3×3×3 k-mesh): 18 s on 4 vCPUs (Intel Xeon 6975P-C).", "Our DFT code, r²SCAN DFPT Γ-point phonons, permittivity and Born charges with their ground state (40 atoms, 48 k-points, further k-points of its own for the field's response): 7.9 min on 16 vCPUs (AMD EPYC).", "pydefect, finite-size charge corrections: 3 s on 4 vCPUs (Intel Xeon)."]}}